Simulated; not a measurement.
{"fragment": "BBB", "formula": "B3", "face": "Ru(0001)", "about": "Part of a survey of atoms and small clusters of C, B, Si and P, some with N or O, which a precursor or co-reactant might leave in the thermal atomic layer deposition of Ru on itself. The slab was cut from the crystal at rev-vdW-DF2's lattice (a = 2.711, c = 4.276 Å), and is 6.4 Å thick, with its lowest 50% of atoms held. In rev-vdW-DF2's tests of this slab with Cl, CO and an adatom, a finer k-mesh than the energies' moved an energy of adsorption by up to 0.01 eV (0.5%), a wider cell (where the site was the same) by 0.01 eV (0.6%), and more held layers by 0.07 eV (3.3%), where the percentages are of those energies' mean size.", "method": "Plane-wave PAW DFT. rev-vdW-DF2 made the structures and vibrations, from starts that learned potentials proposed, and r²SCAN+rVV10, optB88-vdW and RPBE are single points on those structures. optB88-vdW is close kin to rev-vdW-DF2, so their agreement shows little, and RPBE has no dispersion, so it binds large fragments too weakly. A star marks what is adsorbed. Each fragment is alone in its cell on a clean face, where a film that grows is crowded and rough. Energies are electronic, with no zero-point energy unless they say so. The slab is Ru64, with its lowest 32 atoms held, in a cell of 1.02 nm² by 20 Å, with a dipole correction. Its k-mesh is 2×2 shifted for structures and 3×3 shifted for energies, which are extrapolated from a Gaussian smearing of 0.2 eV. Each energy had a search for lower electronic states. rev-vdW-DF2's also tested for a magnet, and the other methods have spin only where it found one. Free molecules and solids were relaxed in rev-vdW-DF2 too, in cells and meshes of their own, and each method has one cutoff for them and the slab. Atoms count as bonded within 1.22 times the sum of their covalent radii plus 0.1 Å, and hollows of different stacking aren't told apart. Wavenumbers are with the slab held still, so by the reduced mass the stretch of a bond to one of its atoms is too low, by up to about half where that atom is much the lighter.", "search": "The learned potential PET-MAD relaxed 112 starts, which were made by docking it at random sites. It then tried 64 changes to the lowest. Another learned potential relaxed 144 more starts. DFT relaxed 2 of the proposed structures.", "known_errors": ["Against 9 binding energies of H, O and small molecules on Ru, Rh and Ir, derived from measurements, the mean absolute error was 0.33 eV (29% of the mean size) in rev-vdW-DF2, 0.49 (43%) in r²SCAN+rVV10, 0.33 (29%) in optB88-vdW and 0.29 (25%) in RPBE. In rev-vdW-DF2, all of them were too strong. RPBE's error is mostly that of NH₃ and two alkanes, which it binds too weakly or not at all. In rev-vdW-DF2, 7 differences between them of over 0.2 eV (0.61 on average) were 25% off, and 100% had the right sign. So rev-vdW-DF2 missed our pass mark (0.2 eV and 25%, with differences under 50% off and 85% right in sign). Trends between faces are barely tested. No measured case had a halogen, a precursor or a large ligand, or was on Mo or a compound.", "No measured case had B, Si, P, a bare cluster or a C–C scission, and the error in an energy of formation grows with each atom.", "A random 75 early fragments were searched again, about three times as hard and from another seed. In rev-vdW-DF2 that found a state over 0.1 eV lower (3% of a mean formation energy) in 6 of them, by at most 0.8 eV. The larger ones among them had had about 50 to 65 starts on PET-MAD, where later ones have 112."], "first_starts_that_became_something_else_on_PET-MAD": {"cyclo[BBB]*": 2}, "formation_energy_eV": {"reaction": "3 BH3(g) → BBB* + 4.5 H2(g)", "rev-vdW-DF2": -4.02, "r²SCAN+rVV10": -4.3, "optB88-vdW": -3.54, "RPBE": -3.21, "range": "1.09 eV, 29% of their mean size (0.76 eV without RPBE)", "signs": "agree"}, "formation_energy_per_atom_eV": {"rev-vdW-DF2": -1.34, "r²SCAN+rVV10": -1.43, "optB88-vdW": -1.18, "RPBE": -1.07}, "in_rev-vdW-DF2": {"bonded": "B to 3 Ru (×3)", "bonds_to_the_slab_Å": {"B1–Ru(s)": [2.01, 2.08, 2.14], "B2–Ru(s)": [2.17, 2.17, 2.17], "B3–Ru(s)": [2.01, 2.08, 2.14]}, "own_bonds_Å": {"B1–B2": 1.68, "B2–B3": 1.68}, "bader_charge_e": -0.21, "bader_charges_e": {"B1": -0.06, "B2": -0.09, "B3": -0.06}, "work_function_eV": {"clean": 5.3, "with_it": 5.39}, "d_band_centre_of_the_bonded_atoms_when_clean_eV": -1.46, "largest_move_of_a_slab_atom_Å": 0.16, "wavenumbers_cm-1": "359 368 400 408 455 532 543 785 926", "poses_and_their_eV_above_it_on_the_structures_mesh": [["B to 3 Ru (×3)", 0.0], ["B to 3 Ru (×3)", 0.34]], "structure_Å": "B1 0.00 0.00 1.33; B2 -1.40 0.92 1.50; B3 -1.50 2.59 1.33; Ru(s) -1.50 -0.71 0.08; Ru(s) 0.05 1.76 0.12; Ru(s) 1.40 -0.70 0.07; Ru(s) -2.87 1.65 0.08; Ru(s) -1.40 4.16 0.08"}, "run_times": ["a search for a fragment's poses with the learned potential PET-MAD (67 atoms): 210 s on 16 vCPUs (AMD EPYC).", "relaxations with a learned potential, and not DFT (67 atoms): 12 s on one shared H100.", "rev-vdW-DF2 relaxation of a slab, 3 runs (64 to 67 atoms): 29 to 44 s each on 16 vCPUs (AMD EPYC).", "rev-vdW-DF2 single point on a slab, with a search for lower electronic states, 3 runs (64 to 67 atoms): 18 to 812 s each on 16 vCPUs (AMD EPYC, Intel Xeon).", "r²SCAN+rVV10 single point on a slab, with a search for lower electronic states, 2 runs (64 to 67 atoms): 89 to 157 s each on 16 vCPUs (AMD EPYC).", "optB88-vdW single point on a slab, with a search for lower electronic states, 2 runs (64 to 67 atoms): 27 to 124 s each on 16 vCPUs (AMD EPYC, Intel Xeon).", "RPBE single point on a slab, with a search for lower electronic states, 2 runs (64 to 67 atoms): 27 to 37 s each on 16 vCPUs (AMD EPYC).", "rev-vdW-DF2 force constants of an adsorbate by finite differences in the DFT code (67 atoms): 282 s on 16 vCPUs (Intel Xeon)."]}